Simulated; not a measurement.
{"formula": "CuCrTiS4", "space_group": "Pnma", "property": "magnetic ground state among collinear orders", "method": {"name": "r²SCAN", "program": "dft", "known_error": "On insulators without a U in our tests, it told rightly whether a magnet has a net moment or is an antiferromagnet in 124 of 135, missed measured ordered moments by 0.4 μB on average, and gave an order to 9 of 22 that really have none. Its competing phases and elements may have used any of our builds. Put on one zero, their energies agreed within 0.13 meV per atom in nine of ten, but about one magnetic run in fifty ended in another state."}, "notes": ["The moments are spins alone, and a site's is that within a sphere whose radius is about 0.4 of its atom's shortest bond.", "A label such as S1 counts that element's sites, in the structure's order."], "caution": "Some of these results are doubtful; see the notes after them.", "structure": {"cell": {"a": 11.894, "b": 7.087, "c": 5.753}, "sites": [["Cu", "4c", 0.0951, 0.25, 0.4066], ["Cr", "4a", 0, 0, 0], ["Ti", "4c", 0.2489, 0.25, 0.0376], ["S", "4c", 0.0852, 0.25, 0.7892], ["S", "4c", 0.4179, 0.25, 0.2631], ["S", "8d", 0.168, 0.5081, 0.2426]], "relaxed_in": "r²SCAN", "starting_structure": "a calculated one from the Materials Project"}, "values": {"magnetic_order": "antiferromagnetic", "kind_of_order_is_decided_in_this_method": true, "net_moment_μB_per_formula_unit": 0.0, "site_moments_μB": {"Cr": [2.68, -2.68], "S1": [0.03, -0.03], "S2": [0.04, -0.04]}, "list_of_orders": [{"order": "the ground state's order (spins opposed in none of the Cr–Cr pairs at 3.54 Å, all at 5.75 Å and half at 6.61 Å)", "energy_meV_per_magnetic_atom": -5.0}, {"order": "spins opposed in none of the Cr–Cr pairs at 3.54 Å, none at 5.75 Å and all at 6.61 Å", "energy_meV_per_magnetic_atom": -0.9}, {"order": "spins opposed in none of the Cr–Cr pairs at 3.54 Å, none at 5.75 Å and half at 6.61 Å", "energy_meV_per_magnetic_atom": -0.5}, {"order": "parallel spins", "energy_meV_per_magnetic_atom": 0}, {"order": "spins opposed in all of the Cr–Cr pairs at 3.54 Å, none at 5.75 Å and all at 6.61 Å", "energy_meV_per_magnetic_atom": 11.6}]}, "ground_state": {"method": "r²SCAN", "program": "dft", "energy_above_hull_meV_per_atom": 59}, "notes_on_the_results": {"notes": ["By their coarse meshes of k-points, the list's energies can be several meV off.", "The crystal lies 59 meV per atom above another structure of this formula, one from the Materials Project in space group Imma.", "Spins are parallel out to 3.54 Å, and opposed in all of the Cr–Cr pairs at 5.75 Å and in half at 6.61 Å. The spins form (001) layers 2.9 Å apart, two up and two down.", "This is the lowest state found from 16 collinear starts. The list's distances and energies, per Cr, are from rougher runs with fewer k-points, on the structure relaxed from parallel spins. With the full k-points, and relaxed only where that promised a gain, this state lies 5.0 meV per Cr below parallel spins. Relaxing this order promised next to no gain, so its structure is the one to which the parallel start relaxed. The list leaves out further states, from +0.1 up.", "Without a U, the gap in r²SCAN of a compound with moments on an open d shell can be several times too narrow."]}}